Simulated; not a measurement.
{"formula": "BaSi6N8", "space_group": "Imm2", "property": "surface energy and band edges", "of": {"face": "(0 1 1)", "terminations": ["Ba, with 2 N at 0.28 Å beneath it as cut", "Si, with Si2N2 at 0.95 Å beneath it as cut"]}, "method": {"name": "r²SCAN on a slab", "program": "dft"}, "notes": ["The cut breaks 12.0 Ba–N (3.05 to 3.24 Å), 7.2 Si–N (1.74 to 1.75 Å) and 2.4 Si–Si (2.41 Å) bonds per nm², for the two new faces together.", "The slab's two sides differ, so its energy and stress are their means, and any pair of numbers is in the order of the terminations.", "The slab is bare and stoichiometric. A learned potential (PET-OMat) chose its cut.", "The remaining notes are on the crystal's structure and ground state.", "The gap in r²SCAN is typically 20 to 30% too narrow, by our tests."], "caution": "Some of these results are doubtful; see the notes after them.", "values": {"mean_surface_energy_J_per_m2": null, "ionisation_energy_eV": null, "electron_affinity_eV": null}, "structure": {"cell": {"a": 7.938, "b": 9.356, "c": 4.841}, "sites": [["Ba", "2a", 0, 0, 0], ["Si", "4d", 0, 0.3715, 0.4835], ["Si", "8e", 0.2011, 0.3392, 0.9884], ["N", "4c", 0.2154, 0, 0.5445], ["N", "4d", 0, 0.3176, 0.1386], ["N", "8e", 0.1794, 0.2982, 0.6371]], "relaxed_in": "r²SCAN", "starting_structure": "a calculated one from the Materials Project", "slab": {"atoms": 75, "thickness_A": 21.5, "surface_cell": {"a": 6.59, "b": 6.6, "gamma": 106.0}}}, "ground_state": {"method": "r²SCAN", "program": "dft", "energy_above_hull_meV_per_atom": 0, "magnetic_order": "none"}, "notes_on_the_results": {"notes": ["As cut, the slab has an electric field inside, from a polar cut or from charge that passes between its sides, and it wasn't relaxed. Another termination of this face needn't have one. Such a field tilts a slab's levels, and makes its energy depend on its thickness. So its figures are unreliable, and none is given as a value."], "on_the_method": {"known_error": "None applies, since it gives no value."}}, "run_times": {"this_property": ["The learned potential PET-OMat, first guess at the structure, which DFT may not use (15 atoms): 12 s on 4 vCPUs (AMD EPYC).", "The learned potential PET-OMat, screening and relaxations of candidate slabs, 4 runs (at most 128 atoms): from 3.3 min (1 face) to 9.4 min (12 faces) on 16 vCPUs, summing to 22 min.", "r²SCAN single point, 12 runs: from 9 s (60 atoms, 4 k-points, cell with vacuum) to 6.8 min (150 atoms, 45 k-points, cell with vacuum) on 16 vCPUs, summing to 23 min.", "r²SCAN single point, 13 runs: from 10 s (15 atoms, 96 k-points) to 3.9 min (30 atoms, 576 k-points) on 4 vCPUs, summing to 12 min.", "r²SCAN single point, 2 runs (cell with vacuum): 4 s (75 atoms, 16 k-points) and 5 s (150 atoms, 9 k-points) on one H100 GPU.", "r²SCAN relaxation in a fixed cell, 2 runs (60 atoms, cell with vacuum): 71 s (6 k-points, 7 steps) and 7.0 min (8 k-points, 6 steps) on 4 vCPUs (AMD EPYC).", "r²SCAN relaxation in a fixed cell (90 atoms, 6 k-points, cell with vacuum, 6 steps): 5 s on one H100 GPU.", "r²SCAN relaxation in a fixed cell, 3 runs (cell with vacuum): from 24 s (45 atoms, 12 k-points, 6 steps) to 57 s (90 atoms, 8 k-points, 7 steps) on 16 vCPUs (Intel Xeon), summing to 2.0 min.", "r²SCAN single point with band energies, 3 runs (cell with vacuum): from 51 s (75 atoms, 15 k-points, bands at 22 k-points) to 2.4 min (90 atoms, 10 k-points, bands at 18 k-points) on 16 vCPUs (Intel Xeon), summing to 4.9 min.", "r²SCAN single point with band energies, 2 runs (15 atoms, bands at 1 k-point): 4 s (45 k-points) and 5 s (32 k-points) on 4 vCPUs (Intel Xeon).", "HSE06 single point with band energies (15 atoms, 32 k-points, bands at 2 k-points): 14 s on 16 vCPUs (AMD EPYC).", "HSE06 single point, 3 runs (cell with vacuum): from 46 s (60 atoms, 3 k-points) to 96 s (45 atoms, 6 k-points) on 16 vCPUs (Intel Xeon), summing to 3.2 min.", "Together these used 16 vCPU-hours and 15 s of an H100.", "These runs were for 7 cuts of its faces together."]}}